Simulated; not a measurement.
{"formula": "Y4Mg3Pt2", "space_group": "P2/m", "property": "optical response and colour of a metal", "method": {"name": "r²SCAN", "program": "dft", "known_error": "In our tests on 21 metals, its reflectance near 633 nm missed the measured one by 4 percentage points in the median, but by 19 to 28 in copper, TiN and AuAl₂, and in an earlier test by 38 in VN."}, "notes": ["The spectrum is that of independent particles, without local fields or spin–orbit coupling. The free electrons' damping isn't calculated, but taken as 0.1 eV. The transitions between bands are smeared by 0.1 eV, and their lifetimes, which would smooth peaks and dips, are left out.", "A reflectance is a flat surface's at normal incidence, and the colour is that of its mirror reflection in daylight. They and ε are means over polarisations. The film is free-standing and has that mean ε, and the sunlight is AM1.5G. The sphere is far smaller than the wavelength, and a value for a range is a mean over photon energy.", "The lowest plasmon is taken as the first energy at which ε₁ rises through zero with an ε₂ under 2, or under 5 if that zero is sharp. The strongest peak of energy loss can lie far higher. Over 8 eV ε₁ often grazes zero, so the plasmon can be many eV wide, and another zero could have counted. Its energy hasn't been tested against measurement."], "structure": {"cell": {"a": 7.559, "b": 3.728, "c": 8.422, "beta": 106.14}, "sites": [["Y", "2m", 0.0701, 0, 0.7149], ["Y", "2m", 0.3894, 0, 0.1705], ["Mg", "1b", 0, 0.5, 0], ["Mg", "2n", 0.3008, 0.5, 0.5121], ["Pt", "2n", 0.3275, 0.5, 0.8778]], "relaxed_in": "r²SCAN", "starting_structure": "a calculated one, made by putting other elements into a structure from the Materials Project or the Crystallography Open Database and relaxing it with the learned potential PET-OMat"}, "values": {"unscreened_plasma_energy_of_free_electrons_eV": 3.0, "least_unscreened_plasma_energy_over_polarisations_eV": 2.46, "polarisation_of_plasmon_and_onset": "in the direction in which the crystal conducts best", "lowest_plasmon_eV": 12.47, "interband_onset_eV": null, "reflectance_percent": {"450 nm": 48, "550 nm": 53, "633 nm": 54, "650 nm": 54}, "permittivity_at_633_nm": {"ε1": -3.6, "ε2": 14}, "interband_ε2": {"0.5 eV": 89, "0.75 eV": 57, "1 eV": 31, "1.25 eV": 19, "1.5 eV": 15, "2 eV": 14, "3 eV": 9.2, "5 eV": 6.1}, "plasmonic_quality_−ε1/ε2_at_633_nm": 0.25, "colour_CIELAB": {"L*": 77, "a*": 0, "b*": 4, "C*": 4}, "sunlight_absorbed_by_an_opaque_piece_percent": 40, "daylight_through_a_10_nm_film_percent": 33, "width_of_hyperbolic_range_eV": 0.0, "absorption_of_a_small_sphere_in_water_um2_per_um3": {"400 to 700 nm": 23, "700 to 1350 nm": 7.2}, "mean_interband_ε2_from_800_to_2500_nm": 37}, "ground_state": {"method": "r²SCAN", "program": "dft", "energy_above_hull_meV_per_atom": 46, "magnetic_order": "none"}, "notes_on_the_results": {"notes": ["The free electrons' plasma energy is 3.00 eV (3.4 along b, 3.1 nearly perpendicular to the ab plane and 2.5 at 9° from a). The plasmon is given for light polarised in the direction in which the crystal conducts best. With the transitions between bands, the lowest plasmon lies at 12.47 eV, where that polarisation's ε₁ rises through zero and ε₂, with the free electrons' part, is 0.57.", "For light polarised in the direction in which the crystal conducts best, the ε₂ of the transitions between bands is already over 1 at 0.3 eV, the lowest energy that is looked at, so no onset is given. A clear window, in which it stays under 1 just above the plasmon, is looked for only where the plasmon lies under 5 eV.", "At 633 nm, depending on the polarisation, the reflectance runs from 53 to 55%, a contrast of 2 points.", "The absorption of a small sphere of it in water has no strong, clear peak between 0.5 and 5 eV, but rises to 72 μm² per μm³ by 5 eV. The sphere's plasmon needs ε₁ near −3.5 and a small ε₂.", "From 4.49 eV to 5.33 eV, ε₁ is negative for one polarisation and positive for another. But to count as hyperbolic it has to be larger in size than ε₂ in both, and no such range is 0.05 eV wide. Within that stretch it comes nearest at 4.84 eV, where ε is −1.3 + 5.7i along b and 0.63 + 5.6i at 12° from a."]}, "run_times": {"this_property": ["r²SCAN single point with independent-particle optics (9 atoms, 270 k-points, 151 bands, k·p interpolation between the k-points): 2.7 min on 4 vCPUs (AMD EPYC)."]}}